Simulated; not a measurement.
{"formula": "Rb2Mg3PaF12", "space_group": "R-3m", "property": "effective masses", "method": {"name": "r²SCAN without spin–orbit coupling or phonons, as the bare bands' conductivity masses, averaged over each edge's carriers at 300 K", "program": "The DFT code and BoltzTraP2 26.3.1"}, "notes": ["A carrier's mass is the harmonic mean over directions.", "The distance to the next band is the least at one k-point, among the states within 0.1 eV of the edge.", "A density-of-states mass is that of one band with both spins which would hold as many carriers.", "The moments are held in their order, which a real crystal may have lost at 300 K. Another order, even of nearly the same energy, can halve or double a heavy mass.", "Values are capped at 50 mₑ. A heavier mass is only rough, and the interpolation's noise can make it far too light.", "In reality an actinide's 5f bands are much changed by spin–orbit coupling and by correlation, which are left out, so the figures for any edge that is made of them are only a rough guide.", "Coordinates of k are in the reciprocal axes of the conventional cell.", "The remaining notes are on the crystal's structure and ground state.", "Few compounds of Pa have been made, so a missing competing phase is likelier than usual.", "A partly filled 5f shell has several states in r²SCAN, and a calculation can end in one that is up to 0.1 eV per atom above the lowest, with another gap and another ranking of the magnetic orders.", "r²SCAN puts the filled 5f levels of protactinium too high and the empty ones too low, so the real gap may be much wider than r²SCAN's, as it was by 1.5 to 2 eV in our tests of three dioxides.", "With spin–orbit coupling a gap in r²SCAN is usually too narrow, so it needn't be nearer the real one than the gap without.", "r²SCAN can choose the wrong magnetic order, or give one to a crystal that really has none."], "caution": "Some of these results are doubtful; see the notes after them.", "structure": {"cell": {"a": 7.409, "c": 16.551}, "sites": [["Rb", "6c", 0, 0, 0.3951], ["Mg", "9d", 0.5, 0, 0.5], ["Pa", "3a", 0, 0, 0], ["F", "18h", 0.1225, 0.8775, 0.1474], ["F", "18h", 0.169, 0.831, 0.9541]], "relaxed_in": "r²SCAN", "starting_structure": "a calculated one from the Alexandria database"}, "values": {"electron_mass_mₑ": "over 50", "electron_masses_by_direction_mₑ": {"in the ab plane": "over 50", "along c": "over 50"}, "electron_density_of_states_mass_mₑ": 33, "effective_density_of_conduction_states_at_300_K_per_cm3": 4.9e+21, "conduction_bottom_at": "zone-boundary point k = (0.5, 0, 0.5)", "distance_to_the_next_conduction_band_of_its_spin_eV": 0.0, "distance_to_the_conduction_bottom_of_the_other_spin_eV": 0.58, "hole_mass_mₑ": "over 50", "hole_masses_by_direction_mₑ": {"in the ab plane": "over 50", "along c": "over 50"}, "hole_density_of_states_mass_mₑ": 26, "effective_density_of_valence_states_at_300_K_per_cm3": 3.4e+21, "valence_top_at": "Γ", "distance_to_the_next_valence_band_of_its_spin_eV": "over 3", "distance_to_the_valence_top_of_the_other_spin_eV": "over 3"}, "ground_state": {"method": "r²SCAN", "program": "dft", "energy_above_hull_meV_per_atom": 43, "magnetic_order": "ferromagnetic", "kind_of_order_is_decided_in_this_method": false}, "notes_on_the_results": {"notes": ["Electrons, whose edge lies at the zone-boundary point k = (0.5, 0, 0.5): 230 mₑ in the ab plane and 23000 along c, with a harmonic mean of 350. Their density-of-states mass, that of one band with both spins which would hold as many carriers as all their valleys do, is 33.5 mₑ. At the edge's own wavevector, the next band of its spin lies 0.02 eV higher. Among the states within 0.1 eV of the edge, that vertical distance falls to zero. The other spin's edge lies about 0.58 eV higher.", "The valence band comes within 0.02 eV of its top at the zone-boundary point k = (0.5, 0, 0.5) too.", "Holes, whose edge lies at Γ: 5100 mₑ in the ab plane and 2400 along c, with a harmonic mean of 3700. Their band comes within 0.02 eV of that edge at the zone-boundary point k = (0.5, 0, 0.5), where the gap counts as direct. Their density-of-states mass, that of one band with both spins which would hold as many carriers as all their valleys do, is 26.4 mₑ. At the edge's own wavevector, the next band of its spin lies 4.66 eV lower. Among the states within 0.1 eV of the edge, that vertical distance falls to about 4.43 eV. The other spin's edge lies about 4.44 eV lower.", "The gap of these bands, 1.25 eV, is well under HSE06's, 3.56, so their edges may be other states than the real ones, or have other shapes.", "The remaining notes are on the crystal's structure and ground state.", "The ground state's moments on protactinium are the spins alone, without the orbital moments that spin–orbit coupling brings. The real moments on protactinium, and their order, may be quite different, or they may vanish.", "The magnetic order is undecided, since the lowest states are too close to rank with confidence."], "on_the_method": {"known_error": "We have no test on magnets or on bands as narrow as its electrons' and holes', whose masses depend strongly on the functional, and whose real carriers often hop as small polarons."}}, "run_times": {"this_property": ["r²SCAN single point with band energies, 5 runs (18 atoms, 6×6×6 k-mesh, spin-polarised): from 12 s (bands at 1 k-point) to 44 s (bands at 320 k-points) on 16 vCPUs (Intel Xeon), summing to 2.3 min.", "BoltzTraP2, band interpolation and Boltzmann transport (18 atoms, 4 bands, 32 irreducible k-points): 3 s on 4 vCPUs (Intel Xeon).", "Together these used 37 vCPU-minutes."]}}